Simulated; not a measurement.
{"formula": "TlSr2Al2F11", "space_group": "I4/mmm", "property": "band gap", "method": {"name": "HSE06, without phonons or spin–orbit coupling, but for the values that name the coupling", "program": "dft", "known_error": "In our tests on ten halides of Tl or Pb, HSE06 without spin–orbit coupling missed the measured gap by 0.3 eV on average, either way."}, "notes": ["HSE06's band edges were sought on its k-mesh, at points where the ground state's bands lie at or near their edges, and where its own levels pointed to a narrower gap. So a place that symmetry doesn't fix is usually taken from those bands, and is only rough.", "The change that spin–orbit coupling makes to the gap is from HSE06 made self-consistent with it.", "In our tests on five halides of Tl or Pb, HSE06's gap with the coupling was 0.4 to 1.0 eV narrower than the measured one.", "Coordinates of k are in the reciprocal axes of the conventional cell."], "structure": {"cell": {"a": 5.658, "c": 14.346}, "sites": [["Tl", "2a", 0, 0, 0], ["Sr", "4d", 0, 0.5, 0.25], ["Al", "4e", 0, 0, 0.3754], ["F", "2b", 0, 0, 0.5], ["F", "4e", 0, 0, 0.2484], ["F", "16m", 0.2242, 0.2242, 0.3672]], "relaxed_in": "r²SCAN", "starting_structure": "a calculated one, made by putting other elements into a structure from the Materials Project or the Crystallography Open Database and relaxing it with the learned potential PET-OMat"}, "values": {"band_gap_eV": 7.16, "gap_type": "indirect", "valence_top_at": "zone-boundary point k = (0.5, 0.5, 0.5)", "conduction_bottom_at": "near k = (0.47, 0, 0)", "least_direct_gap_eV": 7.22, "least_direct_gap_at": "zone-boundary point k = (0.5, 0, 0.5)", "band_gap_with_spin_orbit_eV": 6.84, "least_direct_gap_with_spin_orbit_eV": 6.9}, "ground_state": {"method": "r²SCAN", "program": "dft", "energy_above_hull_meV_per_atom": 9, "band_gap_eV": 6.39, "band_gap_with_spin_orbit_eV": 6.04, "magnetic_order": "none"}, "run_times": {"this_property": ["HSE06 single point with band energies, 2 runs (16 atoms): 8 s (32 k-points, bands at 3 k-points) and 8 s (16 k-points, bands at 4 k-points) on 16 vCPUs (AMD EPYC).", "HSE06+SOC single point with band energies (16 atoms, 16 k-points, bands at 4 k-points): 92 s on 16 vCPUs (Intel Xeon).", "Together these used 29 vCPU-minutes."]}}